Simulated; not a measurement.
{"formula": "KNa2YSi6O15", "space_group": "Imma", "property": "point defect", "of": {"defect": "Na vacancy"}, "method": {"name": "r²SCAN supercell at one k-point, searched from several starting structures in PBEsol, corrected for its size, and set against HSE06's band edges", "program": "VASP 6.6.1, with our DFT code for the band edges and the permittivity, and pydefect 0.10.1 for the correction", "known_error": "This sort of defect wasn't checked systematically, but donors' levels deeper than 0.1 eV were 0.4 eV from measured ones on average, and anion vacancies' 0.6 eV, and localised holes were up to 0.8 eV too deep; formation energies were 0.5 eV off for Schottky and Frenkel pairs, nearly all in halides, and a like calculation of neutral oxygen vacancies was 0.8 eV off."}, "notes": ["Charges from +1 to −1 were calculated, in a supercell of 100 atoms whose images lie 10.1 Å apart. There, at one mean-value k-point, away from Γ, VASP relaxed six defect structures with PBEsol, and then, with r²SCAN, the best at each charge that the defect held. A relaxation stops, often at its first step in the second functional, once it is predicted to gain under 4 meV more in the first or 8 meV in the second, and that gain is counted. One that runs out of steps may have up to 50 meV left. The size correction (after Kumagai and Oba) uses a static permittivity of 5.8 to 7.6 by axis.", "The remaining notes are on the crystal's structure and ground state.", "The gap in r²SCAN is typically 20 to 30% too narrow, by our tests."], "caution": "Some of these results are doubtful; see the notes after them.", "structure": {"cell": {"a": 8.567, "b": 14.973, "c": 10.611}, "sites": [["K", "4e", 0, 0.25, 0.1803], ["Na", "8g", 0.25, 0.508, 0.25], ["Y", "4a", 0, 0, 0], ["Si", "8h", 0, 0.15, 0.7154], ["Si", "16j", 0.1722, 0.1456, 0.4686], ["O", "4e", 0, 0.25, 0.7749], ["O", "8h", 0, 0.0724, 0.8163], ["O", "8h", 0, 0.1202, 0.408], ["O", "8i", 0.2043, 0.25, 0.429], ["O", "16j", 0.1526, 0.1391, 0.6218], ["O", "16j", 0.1906, 0.0862, 0.0847]], "relaxed_in": "r²SCAN", "starting_structure": "a calculated one from the Materials Project"}, "values": {"host_band_gap_eV": 6.71, "stable_charges": [0, -1], "further_charges_may_be_stable": true, "transition_levels": [{"charges": "0/-1", "above_valence_band_eV": 1.88, "below_conduction_band_eV": 4.83, "kind": "hole localised at the defect"}], "formation_energy_with_fermi_level_at_valence_band_top_eV": {"0": 2.05, "-1": 3.93}, "formation_energy_with_fermi_level_in_mid_gap_eV": 0.57, "growth_for_these_energies": {"favours_the_defect": "most", "chemical_potentials_from_elements_at_0_K_eV": {"Na": -3.02}, "in_equilibrium_with": ["O₂ gas at 1000 K and 1 bar", "solid K₃YSi₆O₁₅ (structure by analogy)", "solid SiO₂ from the Materials Project", "solid Y₂Si₂O₇ from the Materials Project"]}, "opposite_growth": {"chemical_potentials_from_elements_at_0_K_eV": {"Na": -0.7}, "in_equilibrium_with": ["elemental Si", "solid Na₂SiO₃ from the Materials Project", "solid K₃YSi₂O₇ (structure by analogy)", "solid NaYSiO₄ from the Materials Project"], "adds_to_formation_energy_eV": 2.32}, "unpaired_electrons": {"0": 1, "-1": 0}, "capture_of_a_carrier": {"charge_before": 0, "captures": "electron", "zero_phonon_line_eV": 4.83, "relaxation_energy_eV": 1.53, "mean_phonon_energy_meV": 81, "huang_rhys_factor": 18.8, "classical_barrier_to_nonradiative_capture_eV": 1.78, "emission_peak_if_radiative_eV": 3.3, "emission_width_at_300_K_eV": 0.87}}, "ground_state": {"method": "r²SCAN", "program": "our DFT code", "energy_above_hull_meV_per_atom": 0, "magnetic_order": "none"}, "notes_on_the_results": {"notes": ["Aligned by the mean electrostatic potential, HSE06's valence-band top lies 0.84 eV below r²SCAN's, and its conduction-band bottom 0.28 eV above r²SCAN's, whose gap is 5.60 eV with the supercell's settings. Unless it is said below, a deep level stays put while those edges move, so its depth changes by that edge's shift.", "At the level (0/−1) the hole is localised on a single O (one with 1 K, 1 Si and 1 Y neighbours). Its energy is taken from the orbital that it empties, in the distorted cell with that orbital filled, since r²SCAN would spread it out, and moves with the valence-band top from r²SCAN to HSE06. It isn't known whether the defect can turn positive, since no starting structure put a second hole into the first one's distortion.", "At a charge of −1, its 6 nearest O (at first 2.31 to 2.53 Å away) move about 0.1 Å outwards. At a charge of 0 the defect has the localised hole. 87% of its orbital is on one O. The O's bond to Si, of 1.57 Å, lengthens by 0.08 Å, its bond to Y, of 2.21 Å, lengthens by 0.26 Å, and its bond to K, of 2.90 Å, lengthens by 0.46 Å. The O moves 0.25 Å relative to those neighbours.", "At a charge of 0 the defect can capture an electron from the conduction-band bottom, which frees 4.83 eV. The atoms then move, by 3.6 amu^½ Å in mass-weighted distance, and give 1.53 eV to phonons, so the emission peaks at 3.30 eV. Of that relaxation, 0.42 eV is the correction for the cell's size, mostly for the ions' polarisation beyond it. The motion and its forces are only those within the cell. By the forces that set off that motion, the phonons' mean energy is 81 meV, and so the Huang–Rhys factor is 19. That makes the band 0.83 eV wide at half its height in the cold, and 0.87 eV at 300 K. The two states' parabolas cross 1.8 eV up, which is the classical barrier to capture without light. Any error in HSE06's gap passes into these energies. Stiff modes rule the phonons' mean energy, so the Huang–Rhys factor is a lower bound. In our tests in GaN, this method's emission peaks were 0.15 to 0.9 eV too low.", "By this method a hole also traps itself in the perfect crystal, by 1.08 eV, so no more than the rest of its depth binds it to the defect.", "O₂ is taken as no richer than at 1000 K and 1 bar, and all else is at 0 K. With the Fermi level less than 2.78 eV below the conduction-band bottom its energy is below zero, so it would form until it had pushed the Fermi level back.", "HSE06 often makes so wide a gap too narrow, by a few tenths of an eV or, in the widest, by over 2 eV, so levels may lie further from one edge or both than is given, and one just inside the true gap may be missed. The edges' error also passes into the formation energies of charged states, and of those with a shallow or localised carrier."]}, "run_times": {"this_property": ["Our DFT code, r²SCAN single point (50 atoms, 16 k-points): 23 s on 4 vCPUs (AMD EPYC).", "Our DFT code, HSE06 single point with band energies (50 atoms, 16 k-points, bands at 2 k-points): 3.1 min on 32 vCPUs (AMD EPYC).", "Our DFT code, r²SCAN single point with band energies (50 atoms, 36 k-points, bands at 4 k-points): 26 s on 16 vCPUs (AMD EPYC).", "Our DFT code, r²SCAN DFPT Γ-point phonons, permittivity and Born charges with their ground state (50 atoms, 16 k-points, further k-points of its own for the field's response): 2.2 min on 16 vCPUs (AMD EPYC).", "pydefect, finite-size charge corrections, 12 runs: 2 to 4 s each on 4 vCPUs, summing to 35 s.", "Its runs, timed or not, include those on the perfect crystal, and any on an element, but not those behind its hull of competing phases."]}}